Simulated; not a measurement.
{"formula": "La2Ag3", "space_group": "I4/mmm", "property": "relaxed structure and formation energy", "method": {"name": "r²SCAN", "program": "dft", "known_error": "On alloys and other crystals with few anions or none in our tests, it missed measured formation enthalpies by 0.05 eV per atom and volumes by 1.5% on average. Its competing phases and elements may have used any of our builds. Put on one zero, their energies agreed within 0.13 meV per atom in nine of ten, but about one magnetic run in fifty ended in another state."}, "notes": ["A learned potential took the relaxation's first steps, and DFT finished it. No distortion of lower symmetry was looked for, except any that an order of spins or orbitals brings, so the crystal may be unstable against one.", "The hull is built from a list of measured and predicted phases of these elements, in the same method. Most of those were relaxed by a learned potential and then loosely by DFT, which in a few left the potential's cell as it was.", "In our tests the cohesive energies of 22 transition metals missed by 0.4 eV per atom on average, and a compound carries its elements' errors in proportion.", "The states at the Fermi level are averaged over about 0.1 eV.", "A label such as Ag1 counts that element's sites, in the structure's order.", "The formation energy is relative to double hcp La and fcc Ag."], "structure": {"cell": {"a": 3.783, "c": 17.833}, "sites": [["La", "4e", 0, 0, 0.391], ["Ag", "2a", 0, 0, 0], ["Ag", "4e", 0, 0, 0.2132]], "relaxed_in": "r²SCAN", "before_relaxation": {"source": "a calculated one from the Alexandria database", "space_group": "I4/mmm", "cell": {"a": 3.809, "c": 17.825}, "sites": [["La", "4e", 0, 0, 0.3914], ["Ag", "2a", 0, 0, 0], ["Ag", "4e", 0, 0, 0.2116]]}}, "values": {"formation_energy_eV_per_atom": -0.241, "energy_above_hull_meV_per_atom": 47, "cohesive_energy_eV_per_atom": 3.53, "band_gap_eV": 0.0, "states_at_fermi_level_per_eV_per_atom": 0.76, "unenhanced_sommerfeld_coefficient_mJ_per_K2_per_mol_of_atoms": 1.78, "density_g_per_cm3": 7.83, "volume_Å3_per_atom": 25.52, "magnetic_order": "none", "dimensions_of_bonding": 3, "is_polar": false, "nearest_neighbours_Å": {"Ag–Ag": 2.98, "La–Ag": 3.17}, "neighbours": {"La": "9 Ag (1 at 3.17, 4 at 3.26 and 4 at 3.31 Å) and 5 La (4 at 3.78 and 1 at 3.89 Å)", "Ag1": "8 La at 3.31 Å and 6 Ag (4 at 3.78 and 2 at 3.80 Å)", "Ag2": "4 Ag at 2.98 Å and 5 La (1 at 3.17 and 4 at 3.26 Å)"}, "lowest_mixture_of_other_formulas": [{"formula": "LaAg2", "space_group": "Imma", "share_of_atoms": 0.6, "formation_energy_eV_per_atom": -0.3, "structure_is_from": "the Materials Project"}, {"formula": "LaAg", "space_group": "Pnma", "share_of_atoms": 0.4, "formation_energy_eV_per_atom": -0.268, "structure_is_by_analogy": true}], "energy_above_that_mixture_meV_per_atom": 47}, "notes_on_the_results": {"notes": ["Another structure of this formula, one from Alexandria in space group Cmcm, lies 28 meV per atom below the crystal. That structure has a formation energy of −0.269 eV per atom and 26.3 Å³ per atom, and is listed with 10 atoms in its primitive cell. On its own mesh of k-points, that structure's gap is zero in r²SCAN.", "No lower state came from starting with parallel or opposed spins."]}, "run_times": {"relaxation_and_ground_state": ["The learned potential PET-MAD, first guess at the structure, which DFT may not use (5 atoms): 10 s on 4 vCPUs (AMD EPYC).", "r²SCAN single point, 11 runs: from 10 s (5 atoms, 256 k-points, spin-polarised, light settings) to 35 s (10 atoms, 128 k-points, spin-polarised, light settings) on 4 vCPUs (Intel Xeon), summing to 3.8 min.", "r²SCAN relaxation, 2 runs (5 atoms): 14 s (675 k-points, 4 steps) and 15 s (400 k-points, 5 steps) on 4 vCPUs (Intel Xeon).", "r²SCAN single point with band energies (5 atoms, 512 k-points, bands at 157 k-points): 17 s on 4 vCPUs (Intel Xeon).", "Together these used 19 vCPU-minutes."]}}